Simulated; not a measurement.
{"formula": "Li2VF4", "space_group": "Imma", "property": "band gap", "method": {"name": "HSE06, without phonons or spin–orbit coupling", "program": "dft", "known_error": "In our tests on 44 magnetic insulators of 3d metals, HSE06 missed the measured gap, mostly an edge of absorption, by 0.7 eV on average, and was usually too wide."}, "notes": ["Excitations within a partly filled d shell can absorb light far below this gap.", "Coordinates of k are in the reciprocal axes of the conventional cell.", "The remaining notes are on the crystal's structure and ground state.", "r²SCAN+U can choose the wrong magnetic order, or give one to a crystal that really has none."], "caution": "The crystal's structure or ground state is in some doubt; see the notes after the results.", "values": {"band_gap_eV": 4.47, "gap_type": "indirect", "valence_top_at": "zone-boundary point k = (0, 0, 1)", "conduction_bottom_at": "Γ", "least_direct_gap_eV": 4.56, "least_direct_gap_at": "Γ", "sizes_of_the_largest_moments_within_atomic_spheres_μB": {"V": 2.23}}, "structure": {"cell": {"a": 5.884, "b": 5.942, "c": 8.478}, "sites": [["Li", "4c", 0.25, 0.25, 0.25], ["Li", "4e", 0, 0.25, 0.6325], ["V", "4a", 0, 0, 0], ["F", "8h", 0, 0.0152, 0.2422], ["F", "8i", 0.2474, 0.25, 0.0075]], "relaxed_in": "r²SCAN+U (U = 1 eV on V)", "starting_structure": "a calculated one from the Materials Project"}, "ground_state": {"method": "r²SCAN+U", "program": "dft", "energy_above_hull_meV_per_atom": 28, "band_gap_eV": 3.44, "magnetic_order": "antiferromagnetic"}, "notes_on_the_results": {"notes": ["The remaining notes are on the crystal's structure and ground state.", "Another structure of this formula, one from the Materials Project in space group P4_122, lies 6 meV per atom below the crystal."]}, "run_times": {"this_property": ["HSE06 single point with band energies (14 atoms, 48 k-points, bands at 3 k-points, spin-polarised): 25 s on 16 vCPUs (Intel Xeon)."]}}